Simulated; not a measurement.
{"formula": "Mg5Pt6Ge", "space_group": "Cmmm", "property": "Bader charges", "method": {"name": "r²SCAN, with Bader's analysis of the density", "program": "our DFT code", "known_error": "In our tests on over 100 crystals, our DFT code's and VASP's mean charges of an element differed by 0.01 e in the median, and by about 0.3 e at most, in perchlorates, where our DFT code's match a calculation with all the electrons."}, "notes": ["Sites are numbered by element in the order of the structure's list, and are given only where an element's atoms differ by 0.05 e or more.", "A Bader charge is not an oxidation state: in a salt it's usually smaller, and in an alloy it also counts how the atoms share the space.", "Our own script averages the atoms' charges, and gives any maximum of the density on a bond between two like atoms of a non-metal or metalloid to those atoms.", "Electrons between the atoms, as in an electride, count as an atom's unless the density has a maximum there.", "The values leave out spin–orbit coupling."], "values": {"mean_charges_e": {"Mg": 1.63, "Pt": -1.43, "Ge": 0.45}, "charges_of_unlike_sites_e": {"Pt1": -1.32, "Pt2": -1.49}, "mean_basin_volumes_Å3": {"Mg": 5.1, "Pt": 24.2, "Ge": 13.4}}, "structure": {"cell": {"a": 4.135, "b": 12.404, "c": 7.183}, "sites": [["Mg", "2a", 0, 0, 0], ["Mg", "4i", 0, 0.3331, 0], ["Mg", "4j", 0, 0.3322, 0.5], ["Pt", "4l", 0, 0.5, 0.2615], ["Pt", "8n", 0, 0.1649, 0.2559], ["Ge", "2d", 0, 0, 0.5]], "relaxed_in": "r²SCAN", "starting_structure": "a calculated one from the Alexandria database"}, "ground_state": {"method": "r²SCAN", "program": "our DFT code", "energy_above_hull_meV_per_atom": 24, "magnetic_order": "none"}, "run_times": {"this_property": ["Our DFT code, r²SCAN single point with Bader charges (12 atoms, 480 k-points): 50 s on 4 vCPUs (AMD EPYC)."]}}